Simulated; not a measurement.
{"material": "amorphous Ga₀.₆In₀.₄O₁.₅ on GaN", "family": "amorphous insulators on GaN and silicon carbide", "design": {"channel": "GaN", "host": "Ga", "guest": "In", "share": 0.4, "nitrogen": 0}, "what": "one periodic stack of partly crystallised Ga₀.₆In₀.₄O₁.₅ and GaN(0001), with two interfaces", "formula": "Ga150In20H18N120O84", "method": "Quenched from the melt with the learned potential PET-MAD, and partly relaxed in r²SCAN with the channel's inner planes held. The barriers use this stack's line-up, HSE06 edges for the channel, and dielectric-dependent PBE0 edges for the vibrating glass. The channel is two mirrored halves, whose backs are capped with hydrogen and face each other across a gap.", "check_against_measurements": {"summary": "Barriers for holes were compared with 18 photoemission values from three groups, mostly of simple oxides on GaN. A change of insulator within one group's values was 0.63 eV off, against 1.03 eV for predicting no change, but among the metal oxides alone it was hardly better than predicting no change. Barriers for electrons failed the same check (1.6 eV off, no better than no change), and oxynitrides, the interface's own dipole and the other properties are unchecked.", "properties": {"barrier for holes": {"bar": "missed, with an error in a change of 0.63 eV, where 0.5 was allowed and predicting no change gives 1.03", "least_change_taken_as_resolved": "0.65 eV"}}, "failed": {"barrier for electrons": "an error in a change of 1.63 eV, against a bar of 0.50 and 1.60 for predicting no change"}}, "known_limit": "Against 12 measured cases on GaN and SiC, ten of this method's conduction edges were within about 0.8 eV, as often high as low. MgO's was about 3 eV too low, and that of an oxide of Al and Ti 1.5 eV too high. So a change in the barrier for electrons between insulators was no better than predicting none.", "caveats": ["By our own rule, a cell is partly crystallised if its cations' strongest Bragg peak is over half a perfect crystal's. Glassy ones have 0.15 to 0.4 of it, and some lie between.", "The hybrid's gaps of these glasses can miss those of real films by about 2 eV either way. Silica's is 9.9 eV against a measured 8.9 (Afanas'ev and Stesmans, 2000), and MgO's barriers on GaN are 2.3 eV for holes and 0.1 for electrons, against a measured 1.2 and 2.8 (Supardan and colleagues, 2019)."], "against_photoemission": "This very pair wasn't compared. In the check's Ga₂O₃ on GaN, the insulator's conduction edge over the channel's valence edge is 0.38 eV below one group's measured value, and the barrier for holes is within 0.1 eV of one group's measured value. This design may miss by another amount.", "quench_ps": 13.8, "partly_crystallised": true, "strongest_bragg_peak_of_the_cations": 0.559, "barriers_ev": {"electrons": -0.901, "holes": 1.374}, "r2scan_gap_at_one_k_point_ev": 1.917, "largest_force_left_ev_angstrom": 0.133, "structure_from_learned_potential": {"lattice_angstrom": [[9.567, 5.524, 0.0], [-9.567, 5.524, 0.0], [0.0, 0.0, 46.12]], "sites_fractional": [["Ga", 0.9978, 0.4965, 0.6078], ["Ga", 0.1626, 0.8297, 0.6082], ["Ga", 0.9966, 0.9953, 0.6079], ["Ga", 0.1656, 0.3282, 0.6085], ["Ga", 0.3302, 0.6635, 0.6078], ["Ga", 0.3294, 0.162, 0.609], ["Ga", 0.4939, 0.4968, 0.6104], ["Ga", 0.6661, 0.8284, 0.6076], ["Ga", 0.4965, 0.9939, 0.6082], ["Ga", 0.6669, 0.3313, 0.6091], ["Ga", 0.8305, 0.6625, 0.6089], ["Ga", 0.8326, 0.1627, 0.6082], ["N", 0.1635, 0.6642, 0.5941], ["N", 0.331, 0.9961, 0.5947], ["N", 0.1639, 0.1623, 0.5942], ["N", 0.3279, 0.4959, 0.5942], ["N", 0.4986, 0.8293, 0.5942], ["N", 0.4978, 0.3297, 0.5959], ["N", 0.6632, 0.66, 0.5947], ["N", 0.8318, 0.9971, 0.5939], ["N", 0.6646, 0.1621, 0.595], ["N", 0.8318, 0.4972, 0.5942], ["N", 0.9968, 0.8295, 0.5943], ["N", 0.9989, 0.3297, 0.5947], ["Ga", 0.1663, 0.6665, 0.5521], ["Ga", 0.3329, 0.9995, 0.5523], ["Ga", 0.1664, 0.1662, 0.5522], ["Ga", 0.333, 0.4995, 0.5523], ["Ga", 0.4999, 0.8329, 0.5521], ["Ga", 0.4998, 0.3329, 0.5531], ["Ga", 0.6661, 0.6652, 0.5525], ["Ga", 0.8331, 0.9997, 0.5519], ["Ga", 0.6665, 0.1663, 0.5525], ["Ga", 0.8331, 0.4999, 0.5522], ["Ga", 0.9993, 0.8328, 0.5522], ["Ga", 0.0003, 0.333, 0.5523], ["N", 0.0, 0.5, 0.5382], ["N", 0.1667, 0.8333, 0.5382], ["N", 0.0, 0.0, 0.5382], ["N", 0.1667, 0.3333, 0.5382], ["N", 0.3333, 0.6667, 0.5382], ["N", 0.3333, 0.1667, 0.5382], ["N", 0.5, 0.5, 0.5382], ["N", 0.6667, 0.8333, 0.5382], ["N", 0.5, 0.0, 0.5382], ["N", 0.6667, 0.3333, 0.5382], ["N", 0.8333, 0.6667, 0.5382], ["N", 0.8333, 0.1667, 0.5382], ["Ga", 0.0, 0.5, 0.4957], ["Ga", 0.1667, 0.8333, 0.4957], ["Ga", 0.0, 0.0, 0.4957], ["Ga", 0.1667, 0.3333, 0.4957], ["Ga", 0.3333, 0.6667, 0.4957], ["Ga", 0.3333, 0.1667, 0.4957], ["Ga", 0.5, 0.5, 0.4957], ["Ga", 0.6667, 0.8333, 0.4957], ["Ga", 0.5, 0.0, 0.4957], ["Ga", 0.6667, 0.3333, 0.4957], ["Ga", 0.8333, 0.6667, 0.4957], ["Ga", 0.8333, 0.1667, 0.4957], ["N", 0.1667, 0.6667, 0.4819], ["N", 0.3333, 1.0, 0.4819], ["N", 0.1667, 0.1667, 0.4819], ["N", 0.3333, 0.5, 0.4819], ["N", 0.5, 0.8333, 0.4819], ["N", 0.5, 0.3333, 0.4819], ["N", 0.6667, 0.6667, 0.4819], ["N", 0.8333, 1.0, 0.4819], ["N", 0.6667, 0.1667, 0.4819], ["N", 0.8333, 0.5, 0.4819], ["N", 0.0, 0.8333, 0.4819], ["N", 1.0, 0.3333, 0.4819], ["Ga", 0.1667, 0.6667, 0.4394], ["Ga", 0.3333, 1.0, 0.4394], ["Ga", 0.1667, 0.1667, 0.4394], ["Ga", 0.3333, 0.5, 0.4394], ["Ga", 0.5, 0.8333, 0.4394], ["Ga", 0.5, 0.3333, 0.4394], ["Ga", 0.6667, 0.6667, 0.4394], ["Ga", 0.8333, 1.0, 0.4394], ["Ga", 0.6667, 0.1667, 0.4394], ["Ga", 0.8333, 0.5, 0.4394], ["Ga", 0.0, 0.8333, 0.4394], ["Ga", 1.0, 0.3333, 0.4394], ["N", 0.0, 0.5, 0.4255], ["N", 0.1667, 0.8333, 0.4255], ["N", 0.0, 0.0, 0.4255], ["N", 0.1667, 0.3333, 0.4255], ["N", 0.3333, 0.6667, 0.4255], ["N", 0.3333, 0.1667, 0.4255], ["N", 0.5, 0.5, 0.4255], ["N", 0.6667, 0.8333, 0.4255], ["N", 0.5, 0.0, 0.4255], ["N", 0.6667, 0.3333, 0.4255], ["N", 0.8333, 0.6667, 0.4255], ["N", 0.8333, 0.1667, 0.4255], ["Ga", 0.0, 0.5, 0.3831], ["Ga", 0.1667, 0.8333, 0.3831], ["Ga", 0.0, 0.0, 0.3831], ["Ga", 0.1667, 0.3333, 0.3831], ["Ga", 0.3333, 0.6667, 0.3831], ["Ga", 0.3333, 0.1667, 0.3831], ["Ga", 0.5, 0.5, 0.3831], ["Ga", 0.6667, 0.8333, 0.3831], ["Ga", 0.5, 0.0, 0.3831], ["Ga", 0.6667, 0.3333, 0.3831], ["Ga", 0.8333, 0.6667, 0.3831], ["Ga", 0.8333, 0.1667, 0.3831], ["N", 0.1667, 0.6667, 0.3692], ["N", 0.3333, 1.0, 0.3692], ["N", 0.1667, 0.1667, 0.3692], ["N", 0.3333, 0.5, 0.3692], ["N", 0.5, 0.8333, 0.3692], ["N", 0.5, 0.3333, 0.3692], ["N", 0.6667, 0.6667, 0.3692], ["N", 0.8333, 1.0, 0.3692], ["N", 0.6667, 0.1667, 0.3692], ["N", 0.8333, 0.5, 0.3692], ["N", 0.0, 0.8333, 0.3692], ["N", 1.0, 0.3333, 0.3692], ["H", 0.3333, 1.0, 0.3471], ["H", 0.1667, 0.1667, 0.3471], ["H", 0.3333, 0.5, 0.3471], ["H", 0.5, 0.8333, 0.3471], ["H", 0.6667, 0.6667, 0.3471], ["H", 0.6667, 0.1667, 0.3471], ["H", 0.8333, 0.5, 0.3471], ["H", 0.0, 0.8333, 0.3471], ["H", 1.0, 0.3333, 0.3471], ["Ga", 0.0056, 0.5077, 0.9983], ["Ga", 0.1751, 0.8366, 0.0003], ["Ga", 0.0064, 0.0072, 0.0022], ["Ga", 0.1743, 0.338, 0.0003], ["Ga", 0.3397, 0.6725, 0.0017], ["Ga", 0.3393, 0.1726, 0.0008], ["Ga", 0.5066, 0.5033, 0.0], ["Ga", 0.6719, 0.8372, 0.0006], ["Ga", 0.5077, 0.0047, 0.0004], ["Ga", 0.6746, 0.3401, 0.0003], ["Ga", 0.8383, 0.6707, 0.0006], ["Ga", 0.8407, 0.1693, 0.9991], ["N", 0.1713, 0.6699, 0.0144], ["N", 0.3395, 0.0043, 0.0138], ["N", 0.1734, 0.1724, 0.0153], ["N", 0.3407, 0.5054, 0.0142], ["N", 0.5061, 0.8385, 0.0147], ["N", 0.5068, 0.3377, 0.0143], ["N", 0.6718, 0.6702, 0.0142], ["N", 0.8377, 0.0035, 0.0147], ["N", 0.6743, 0.1723, 0.0135], ["N", 0.84, 0.5053, 0.0142], ["N", 0.0074, 0.8378, 0.0137], ["N", 0.0062, 0.34, 0.0126], ["Ga", 0.1666, 0.6665, 0.0563], ["Ga", 0.3342, 0.0007, 0.0561], ["Ga", 0.1677, 0.1677, 0.0568], ["Ga", 0.3345, 0.5004, 0.0562], ["Ga", 0.5007, 0.8341, 0.0566], ["Ga", 0.5012, 0.3342, 0.0563], ["Ga", 0.6672, 0.6671, 0.0562], ["Ga", 0.8334, 0.0005, 0.0565], ["Ga", 0.668, 0.1674, 0.0559], ["Ga", 0.8346, 0.5007, 0.0561], ["Ga", 0.0011, 0.8337, 0.0562], ["Ga", 0.0007, 0.3345, 0.0554], ["N", 0.0, 0.5, 0.0702], ["N", 0.1667, 0.8333, 0.0702], ["N", 0.0, 0.0, 0.0702], ["N", 0.1667, 0.3333, 0.0702], ["N", 0.3333, 0.6667, 0.0702], ["N", 0.3333, 0.1667, 0.0702], ["N", 0.5, 0.5, 0.0702], ["N", 0.6667, 0.8333, 0.0702], ["N", 0.5, 0.0, 0.0702], ["N", 0.6667, 0.3333, 0.0702], ["N", 0.8333, 0.6667, 0.0702], ["N", 0.8333, 0.1667, 0.0702], ["Ga", 0.0, 0.5, 0.1126], ["Ga", 0.1667, 0.8333, 0.1126], ["Ga", 0.0, 0.0, 0.1126], ["Ga", 0.1667, 0.3333, 0.1126], ["Ga", 0.3333, 0.6667, 0.1126], ["Ga", 0.3333, 0.1667, 0.1126], ["Ga", 0.5, 0.5, 0.1126], ["Ga", 0.6667, 0.8333, 0.1126], ["Ga", 0.5, 0.0, 0.1126], ["Ga", 0.6667, 0.3333, 0.1126], ["Ga", 0.8333, 0.6667, 0.1126], ["Ga", 0.8333, 0.1667, 0.1126], ["N", 0.1667, 0.6667, 0.1265], ["N", 0.3333, 1.0, 0.1265], ["N", 0.1667, 0.1667, 0.1265], ["N", 0.3333, 0.5, 0.1265], ["N", 0.5, 0.8333, 0.1265], ["N", 0.5, 0.3333, 0.1265], ["N", 0.6667, 0.6667, 0.1265], ["N", 0.8333, 1.0, 0.1265], ["N", 0.6667, 0.1667, 0.1265], ["N", 0.8333, 0.5, 0.1265], ["N", 0.0, 0.8333, 0.1265], ["N", 1.0, 0.3333, 0.1265], ["Ga", 0.1667, 0.6667, 0.1689], ["Ga", 0.3333, 1.0, 0.1689], ["Ga", 0.1667, 0.1667, 0.1689], ["Ga", 0.3333, 0.5, 0.1689], ["Ga", 0.5, 0.8333, 0.1689], ["Ga", 0.5, 0.3333, 0.1689], ["Ga", 0.6667, 0.6667, 0.1689], ["Ga", 0.8333, 1.0, 0.1689], ["Ga", 0.6667, 0.1667, 0.1689], ["Ga", 0.8333, 0.5, 0.1689], ["Ga", 0.0, 0.8333, 0.1689], ["Ga", 1.0, 0.3333, 0.1689], ["N", 0.0, 0.5, 0.1828], ["N", 0.1667, 0.8333, 0.1828], ["N", 0.0, 0.0, 0.1828], ["N", 0.1667, 0.3333, 0.1828], ["N", 0.3333, 0.6667, 0.1828], ["N", 0.3333, 0.1667, 0.1828], ["N", 0.5, 0.5, 0.1828], ["N", 0.6667, 0.8333, 0.1828], ["N", 0.5, 0.0, 0.1828], ["N", 0.6667, 0.3333, 0.1828], ["N", 0.8333, 0.6667, 0.1828], ["N", 0.8333, 0.1667, 0.1828], ["Ga", 0.0, 0.5, 0.2253], ["Ga", 0.1667, 0.8333, 0.2253], ["Ga", 0.0, 0.0, 0.2253], ["Ga", 0.1667, 0.3333, 0.2253], ["Ga", 0.3333, 0.6667, 0.2253], ["Ga", 0.3333, 0.1667, 0.2253], ["Ga", 0.5, 0.5, 0.2253], ["Ga", 0.6667, 0.8333, 0.2253], ["Ga", 0.5, 0.0, 0.2253], ["Ga", 0.6667, 0.3333, 0.2253], ["Ga", 0.8333, 0.6667, 0.2253], ["Ga", 0.8333, 0.1667, 0.2253], ["N", 0.1667, 0.6667, 0.2391], ["N", 0.3333, 1.0, 0.2391], ["N", 0.1667, 0.1667, 0.2391], ["N", 0.3333, 0.5, 0.2391], ["N", 0.5, 0.8333, 0.2391], ["N", 0.5, 0.3333, 0.2391], ["N", 0.6667, 0.6667, 0.2391], ["N", 0.8333, 1.0, 0.2391], ["N", 0.6667, 0.1667, 0.2391], ["N", 0.8333, 0.5, 0.2391], ["N", 0.0, 0.8333, 0.2391], ["N", 1.0, 0.3333, 0.2391], ["H", 0.3333, 1.0, 0.2612], ["H", 0.1667, 0.1667, 0.2612], ["H", 0.3333, 0.5, 0.2612], ["H", 0.5, 0.8333, 0.2612], ["H", 0.6667, 0.6667, 0.2612], ["H", 0.6667, 0.1667, 0.2612], ["H", 0.8333, 0.5, 0.2612], ["H", 0.0, 0.8333, 0.2612], ["H", 1.0, 0.3333, 0.2612], ["O", 0.8347, 0.338, 0.6949], ["Ga", 0.7081, 0.5537, 0.8398], ["Ga", 0.8285, 0.4948, 0.6706], ["O", 0.7714, 0.7237, 0.8608], ["O", 0.3045, 0.4433, 0.8614], ["O", 0.4642, 0.2739, 0.7418], ["O", 0.2973, 0.7965, 0.6948], ["O", 0.2188, 0.7895, 0.807], ["O", 0.0012, 0.491, 0.6483], ["O", 0.668, 0.8387, 0.9608], ["O", 0.8476, 0.8772, 0.8107], ["O", 0.1888, 0.8383, 0.9591], ["O", 0.3461, 0.1825, 0.9609], ["O", 0.8421, 0.8248, 0.6963], ["O", 0.3403, 0.6819, 0.9616], ["O", 0.4939, 0.6329, 0.6977], ["In", 0.6996, 0.1917, 0.9332], ["O", 0.1818, 0.0304, 0.9175], ["O", 0.5275, 0.2036, 0.9159], ["Ga", 0.6765, 0.6495, 0.7011], ["In", 0.0177, 0.8548, 0.9394], ["O", 0.8425, 0.6554, 0.6488], ["O", 0.53, 0.9626, 0.7854], ["Ga", 0.4905, 0.3132, 0.7001], ["O", 0.5081, 0.7001, 0.9145], ["Ga", 0.3831, 0.3366, 0.8742], ["In", 0.4992, 0.8067, 0.6729], ["O", 0.1301, 0.101, 0.753], ["O", 0.8436, 0.1623, 0.9594], ["O", 0.0841, 0.5878, 0.7487], ["O", 0.6623, 0.4772, 0.6934], ["Ga", 0.2524, 0.0036, 0.8415], ["O", 0.2662, 0.9129, 0.7493], ["Ga", 0.2341, 0.7407, 0.7323], ["O", 0.7612, 0.434, 0.7531], ["O", 0.415, 0.0011, 0.8492], ["Ga", 0.2976, 0.2686, 0.7542], ["Ga", 0.9859, 0.8033, 0.6725], ["O", 0.0812, 0.8847, 0.862], ["O", 0.4889, 0.1448, 0.6962], ["Ga", 0.8042, 0.3144, 0.734], ["O", 0.1605, 0.3033, 0.6493], ["O", 0.8676, 0.5484, 0.8554], ["O", 0.0744, 0.26, 0.8074], ["Ga", 0.7819, 0.0869, 0.7632], ["O", 0.1888, 0.5314, 0.9161], ["In", 0.4468, 0.5947, 0.7442], ["O", 0.1792, 0.0149, 0.8057], ["Ga", 0.9219, 0.218, 0.833], ["O", 0.6967, 0.3327, 0.6483], ["In", 0.3146, 0.9824, 0.6742], ["O", 0.8669, 0.8807, 0.9144], ["Ga", 0.9278, 0.5711, 0.769], ["O", 0.5193, 0.5052, 0.9598], ["O", 0.4873, 0.9848, 0.6488], ["O", 0.3209, 0.6702, 0.6477], ["O", 0.5166, 0.0051, 0.9602], ["Ga", 0.8224, 0.9776, 0.6692], ["O", 0.7112, 0.546, 0.8], ["Ga", 0.3309, 0.4659, 0.6741], ["O", 0.0126, 0.5514, 0.9589], ["O", 0.381, 0.7343, 0.7487], ["Ga", 0.1831, 0.1826, 0.9405], ["O", 0.7939, 0.108, 0.803], ["In", 0.3508, 0.5142, 0.9364], ["Ga", 0.1911, 0.5004, 0.8776], ["O", 0.6915, 0.3601, 0.9603], ["O", 0.0398, 0.1706, 0.9143], ["O", 0.9878, 0.6861, 0.9112], ["In", 0.6851, 0.6942, 0.9304], ["In", 0.4326, 0.8448, 0.8731], ["O", 0.9635, 0.7532, 0.7715], ["Ga", 0.7631, 0.8845, 0.8447], ["O", 0.3181, 0.3041, 0.6949], ["O", 0.9295, 0.2666, 0.7497], ["O", 0.5269, 0.6634, 0.7919], ["O", 0.9571, 0.4717, 0.7983], ["Ga", 0.1543, 0.6434, 0.6701], ["O", 0.6889, 0.5167, 0.9156], ["Ga", 0.5357, 0.3607, 0.935], ["In", 0.0641, 0.0562, 0.881], ["In", 0.0046, 0.3209, 0.6755], ["O", 0.558, 0.2124, 0.7929], ["O", 0.6871, 0.0076, 0.9154], ["O", 0.6481, 0.6259, 0.7416], ["In", 0.1007, 0.5977, 0.8278], ["O", 0.1873, 0.4973, 0.69], ["In", 0.7514, 0.7404, 0.7776], ["Ga", 0.5318, 0.8591, 0.9372], ["O", 0.9123, 0.0626, 0.8545], ["Ga", 0.8645, 0.0411, 0.9321], ["O", 0.3646, 0.8468, 0.9156], ["O", 0.9904, 0.1254, 0.6939], ["Ga", 0.5913, 0.3796, 0.7781], ["O", 0.5929, 0.8782, 0.8454], ["O", 0.1204, 0.9753, 0.6951], ["O", 0.2932, 0.1291, 0.6483], ["Ga", 0.9341, 0.7225, 0.8757], ["O", 0.4083, 0.3535, 0.7878], ["O", 0.6681, 0.1285, 0.7401], ["In", 0.3982, 0.7614, 0.794], ["O", 0.8436, 0.3776, 0.911], ["O", 0.2504, 0.5523, 0.806], ["O", 0.8404, 0.1534, 0.6489], ["Ga", 0.9926, 0.0052, 0.723], ["Ga", 0.1544, 0.1421, 0.67], ["O", 0.0225, 0.4019, 0.8572], ["O", 0.4689, 0.4952, 0.6487], ["Ga", 0.8525, 0.383, 0.8721], ["In", 0.6025, 0.0913, 0.822], ["O", 0.9841, 0.9813, 0.6484], ["In", 0.6613, 0.1504, 0.673], ["O", 0.9938, 0.6469, 0.6907], ["O", 0.8443, 0.6807, 0.9604], ["O", 0.0191, 0.0261, 0.9625], ["In", 0.3893, 0.479, 0.8179], ["O", 0.8544, 0.9658, 0.7543], ["O", 0.676, 0.9803, 0.6916], ["O", 0.7636, 0.2255, 0.8503], ["O", 0.2068, 0.3394, 0.9615], ["O", 0.6737, 0.8326, 0.6472], ["Ga", 0.1883, 0.6749, 0.939], ["Ga", 0.1504, 0.87, 0.7814], ["In", 0.3589, 0.025, 0.9333], ["In", 0.0168, 0.0591, 0.7936], ["O", 0.2622, 0.1614, 0.8601], ["O", 0.3722, 0.3471, 0.914], ["O", 0.5263, 0.431, 0.8478], ["O", 0.1499, 0.8153, 0.6488], ["In", 0.0991, 0.4172, 0.773], ["Ga", 0.8511, 0.5245, 0.935], ["O", 0.2598, 0.4114, 0.7488], ["In", 0.4738, 0.0778, 0.7558], ["O", 0.2382, 0.6742, 0.8626]]}, "structure_after_r2scan": {"lattice_angstrom": [[9.567, 5.524, 0.0], [-9.567, 5.524, 0.0], [0.0, 0.0, 46.12]], "sites_fractional": [["Ga", 0.9958, 0.4963, 0.6075], ["Ga", 0.1605, 0.829, 0.6079], ["Ga", 0.9944, 0.9946, 0.6075], ["Ga", 0.1635, 0.3278, 0.6082], ["Ga", 0.3281, 0.6634, 0.6074], ["Ga", 0.3271, 0.1617, 0.6087], ["Ga", 0.4916, 0.4964, 0.6102], ["Ga", 0.6639, 0.828, 0.6074], ["Ga", 0.4946, 0.994, 0.6079], ["Ga", 0.665, 0.3313, 0.6088], ["Ga", 0.8284, 0.6621, 0.6084], ["Ga", 0.8306, 0.162, 0.608], ["N", 0.1615, 0.6638, 0.594], ["N", 0.329, 0.9958, 0.5946], ["N", 0.1619, 0.1619, 0.5941], ["N", 0.3261, 0.4959, 0.5942], ["N", 0.4968, 0.8293, 0.5942], ["N", 0.4958, 0.3294, 0.5958], ["N", 0.6612, 0.6598, 0.5947], ["N", 0.8299, 0.9966, 0.5938], ["N", 0.6629, 0.1621, 0.595], ["N", 0.8302, 0.4969, 0.594], ["N", 0.9952, 0.8293, 0.5941], ["N", 0.9969, 0.3293, 0.5947], ["Ga", 0.1661, 0.6665, 0.552], ["Ga", 0.3328, 0.9997, 0.5522], ["Ga", 0.1662, 0.1662, 0.552], ["Ga", 0.3327, 0.4994, 0.5522], ["Ga", 0.4998, 0.833, 0.552], ["Ga", 0.4996, 0.3333, 0.553], ["Ga", 0.6658, 0.6652, 0.5525], ["Ga", 0.8331, 0.9997, 0.5519], ["Ga", 0.6663, 0.1663, 0.5524], ["Ga", 0.8329, 0.4999, 0.5521], ["Ga", 0.9993, 0.8326, 0.552], ["Ga", 0.0, 0.3329, 0.5522], ["N", 0.0, 0.5, 0.5382], ["N", 0.1667, 0.8333, 0.5382], ["N", 0.0, 0.0, 0.5382], ["N", 0.1667, 0.3333, 0.5382], ["N", 0.3333, 0.6667, 0.5382], ["N", 0.3333, 0.1667, 0.5382], ["N", 0.5, 0.5, 0.5382], ["N", 0.6667, 0.8333, 0.5382], ["N", 0.5, 0.0, 0.5382], ["N", 0.6667, 0.3333, 0.5382], ["N", 0.8333, 0.6667, 0.5382], ["N", 0.8333, 0.1667, 0.5382], ["Ga", 0.0, 0.5, 0.4957], ["Ga", 0.1667, 0.8333, 0.4957], ["Ga", 0.0, 0.0, 0.4957], ["Ga", 0.1667, 0.3333, 0.4957], ["Ga", 0.3333, 0.6667, 0.4957], ["Ga", 0.3333, 0.1667, 0.4957], ["Ga", 0.5, 0.5, 0.4957], ["Ga", 0.6667, 0.8333, 0.4957], ["Ga", 0.5, 0.0, 0.4957], ["Ga", 0.6667, 0.3333, 0.4957], ["Ga", 0.8333, 0.6667, 0.4957], ["Ga", 0.8333, 0.1667, 0.4957], ["N", 0.1667, 0.6667, 0.4819], ["N", 0.3333, 1.0, 0.4819], ["N", 0.1667, 0.1667, 0.4819], ["N", 0.3333, 0.5, 0.4819], ["N", 0.5, 0.8333, 0.4819], ["N", 0.5, 0.3333, 0.4819], ["N", 0.6667, 0.6667, 0.4819], ["N", 0.8333, 1.0, 0.4819], ["N", 0.6667, 0.1667, 0.4819], ["N", 0.8333, 0.5, 0.4819], ["N", 0.0, 0.8333, 0.4819], ["N", 1.0, 0.3333, 0.4819], ["Ga", 0.1667, 0.6667, 0.4394], ["Ga", 0.3333, 1.0, 0.4394], ["Ga", 0.1667, 0.1667, 0.4394], ["Ga", 0.3333, 0.5, 0.4394], ["Ga", 0.5, 0.8333, 0.4394], ["Ga", 0.5, 0.3333, 0.4394], ["Ga", 0.6667, 0.6667, 0.4394], ["Ga", 0.8333, 1.0, 0.4394], ["Ga", 0.6667, 0.1667, 0.4394], ["Ga", 0.8333, 0.5, 0.4394], ["Ga", 0.0, 0.8333, 0.4394], ["Ga", 1.0, 0.3333, 0.4394], ["N", 0.0, 0.5, 0.4255], ["N", 0.1667, 0.8333, 0.4255], ["N", 0.0, 0.0, 0.4255], ["N", 0.1667, 0.3333, 0.4255], ["N", 0.3333, 0.6667, 0.4255], ["N", 0.3333, 0.1667, 0.4255], ["N", 0.5, 0.5, 0.4255], ["N", 0.6667, 0.8333, 0.4255], ["N", 0.5, 0.0, 0.4255], ["N", 0.6667, 0.3333, 0.4255], ["N", 0.8333, 0.6667, 0.4255], ["N", 0.8333, 0.1667, 0.4255], ["Ga", 0.0, 0.5, 0.3831], ["Ga", 0.1667, 0.8333, 0.3831], ["Ga", 0.0, 0.0, 0.3831], ["Ga", 0.1667, 0.3333, 0.3831], ["Ga", 0.3333, 0.6667, 0.3831], ["Ga", 0.3333, 0.1667, 0.3831], ["Ga", 0.5, 0.5, 0.3831], ["Ga", 0.6667, 0.8333, 0.3831], ["Ga", 0.5, 0.0, 0.3831], ["Ga", 0.6667, 0.3333, 0.3831], ["Ga", 0.8333, 0.6667, 0.3831], ["Ga", 0.8333, 0.1667, 0.3831], ["N", 0.1667, 0.6667, 0.3692], ["N", 0.3333, 1.0, 0.3692], ["N", 0.1667, 0.1667, 0.3692], ["N", 0.3333, 0.5, 0.3692], ["N", 0.5, 0.8333, 0.3692], ["N", 0.5, 0.3333, 0.3692], ["N", 0.6667, 0.6667, 0.3692], ["N", 0.8333, 1.0, 0.3692], ["N", 0.6667, 0.1667, 0.3692], ["N", 0.8333, 0.5, 0.3692], ["N", 0.0, 0.8333, 0.3692], ["N", 1.0, 0.3333, 0.3692], ["H", 0.3333, 1.0, 0.3471], ["H", 0.1667, 0.1667, 0.3471], ["H", 0.3333, 0.5, 0.3471], ["H", 0.5, 0.8333, 0.3471], ["H", 0.6667, 0.6667, 0.3471], ["H", 0.6667, 0.1667, 0.3471], ["H", 0.8333, 0.5, 0.3471], ["H", 0.0, 0.8333, 0.3471], ["H", 1.0, 0.3333, 0.3471], ["Ga", 0.0029, 0.5071, 0.9981], ["Ga", 0.1725, 0.8361, 0.0003], ["Ga", 0.004, 0.0066, 0.0022], ["Ga", 0.1719, 0.3373, 0.0001], ["Ga", 0.3375, 0.6719, 0.0016], ["Ga", 0.3374, 0.1728, 0.0007], ["Ga", 0.5047, 0.5031, 1.0], ["Ga", 0.6701, 0.8373, 0.0004], ["Ga", 0.5056, 0.0041, 0.0003], ["Ga", 0.6722, 0.3392, 0.0002], ["Ga", 0.8357, 0.6698, 0.0005], ["Ga", 0.8379, 0.1686, 0.9988], ["N", 0.1691, 0.6695, 0.0141], ["N", 0.3376, 0.0042, 0.0135], ["N", 0.1716, 0.172, 0.0151], ["N", 0.3387, 0.5049, 0.0139], ["N", 0.5042, 0.838, 0.0145], ["N", 0.5051, 0.3375, 0.0141], ["N", 0.6699, 0.6704, 0.014], ["N", 0.8357, 0.0033, 0.0145], ["N", 0.6722, 0.1717, 0.0134], ["N", 0.8379, 0.5047, 0.014], ["N", 0.0051, 0.837, 0.0135], ["N", 0.0038, 0.3394, 0.0123], ["Ga", 0.1663, 0.6665, 0.0563], ["Ga", 0.334, 0.0005, 0.0561], ["Ga", 0.1676, 0.1677, 0.0568], ["Ga", 0.3342, 0.5004, 0.0562], ["Ga", 0.5008, 0.8341, 0.0565], ["Ga", 0.5009, 0.3341, 0.0563], ["Ga", 0.667, 0.6671, 0.0562], ["Ga", 0.8332, 0.0006, 0.0565], ["Ga", 0.6677, 0.1675, 0.0559], ["Ga", 0.8342, 0.5005, 0.0561], ["Ga", 0.0007, 0.8335, 0.0562], ["Ga", 0.0004, 0.3344, 0.0554], ["N", 0.0, 0.5, 0.0702], ["N", 0.1667, 0.8333, 0.0702], ["N", 0.0, 0.0, 0.0702], ["N", 0.1667, 0.3333, 0.0702], ["N", 0.3333, 0.6667, 0.0702], ["N", 0.3333, 0.1667, 0.0702], ["N", 0.5, 0.5, 0.0702], ["N", 0.6667, 0.8333, 0.0702], ["N", 0.5, 0.0, 0.0702], ["N", 0.6667, 0.3333, 0.0702], ["N", 0.8333, 0.6667, 0.0702], ["N", 0.8333, 0.1667, 0.0702], ["Ga", 0.0, 0.5, 0.1126], ["Ga", 0.1667, 0.8333, 0.1126], ["Ga", 0.0, 0.0, 0.1126], ["Ga", 0.1667, 0.3333, 0.1126], ["Ga", 0.3333, 0.6667, 0.1126], ["Ga", 0.3333, 0.1667, 0.1126], ["Ga", 0.5, 0.5, 0.1126], ["Ga", 0.6667, 0.8333, 0.1126], ["Ga", 0.5, 0.0, 0.1126], ["Ga", 0.6667, 0.3333, 0.1126], ["Ga", 0.8333, 0.6667, 0.1126], ["Ga", 0.8333, 0.1667, 0.1126], ["N", 0.1667, 0.6667, 0.1265], ["N", 0.3333, 1.0, 0.1265], ["N", 0.1667, 0.1667, 0.1265], ["N", 0.3333, 0.5, 0.1265], ["N", 0.5, 0.8333, 0.1265], ["N", 0.5, 0.3333, 0.1265], ["N", 0.6667, 0.6667, 0.1265], ["N", 0.8333, 1.0, 0.1265], ["N", 0.6667, 0.1667, 0.1265], ["N", 0.8333, 0.5, 0.1265], ["N", 0.0, 0.8333, 0.1265], ["N", 1.0, 0.3333, 0.1265], ["Ga", 0.1667, 0.6667, 0.1689], ["Ga", 0.3333, 1.0, 0.1689], ["Ga", 0.1667, 0.1667, 0.1689], ["Ga", 0.3333, 0.5, 0.1689], ["Ga", 0.5, 0.8333, 0.1689], ["Ga", 0.5, 0.3333, 0.1689], ["Ga", 0.6667, 0.6667, 0.1689], ["Ga", 0.8333, 1.0, 0.1689], ["Ga", 0.6667, 0.1667, 0.1689], ["Ga", 0.8333, 0.5, 0.1689], ["Ga", 0.0, 0.8333, 0.1689], ["Ga", 1.0, 0.3333, 0.1689], ["N", 0.0, 0.5, 0.1828], ["N", 0.1667, 0.8333, 0.1828], ["N", 0.0, 0.0, 0.1828], ["N", 0.1667, 0.3333, 0.1828], ["N", 0.3333, 0.6667, 0.1828], ["N", 0.3333, 0.1667, 0.1828], ["N", 0.5, 0.5, 0.1828], ["N", 0.6667, 0.8333, 0.1828], ["N", 0.5, 0.0, 0.1828], ["N", 0.6667, 0.3333, 0.1828], ["N", 0.8333, 0.6667, 0.1828], ["N", 0.8333, 0.1667, 0.1828], ["Ga", 0.0, 0.5, 0.2253], ["Ga", 0.1667, 0.8333, 0.2253], ["Ga", 0.0, 0.0, 0.2253], ["Ga", 0.1667, 0.3333, 0.2253], ["Ga", 0.3333, 0.6667, 0.2253], ["Ga", 0.3333, 0.1667, 0.2253], ["Ga", 0.5, 0.5, 0.2253], ["Ga", 0.6667, 0.8333, 0.2253], ["Ga", 0.5, 0.0, 0.2253], ["Ga", 0.6667, 0.3333, 0.2253], ["Ga", 0.8333, 0.6667, 0.2253], ["Ga", 0.8333, 0.1667, 0.2253], ["N", 0.1667, 0.6667, 0.2391], ["N", 0.3333, 1.0, 0.2391], ["N", 0.1667, 0.1667, 0.2391], ["N", 0.3333, 0.5, 0.2391], ["N", 0.5, 0.8333, 0.2391], ["N", 0.5, 0.3333, 0.2391], ["N", 0.6667, 0.6667, 0.2391], ["N", 0.8333, 1.0, 0.2391], ["N", 0.6667, 0.1667, 0.2391], ["N", 0.8333, 0.5, 0.2391], ["N", 0.0, 0.8333, 0.2391], ["N", 1.0, 0.3333, 0.2391], ["H", 0.3333, 1.0, 0.2612], ["H", 0.1667, 0.1667, 0.2612], ["H", 0.3333, 0.5, 0.2612], ["H", 0.5, 0.8333, 0.2612], ["H", 0.6667, 0.6667, 0.2612], ["H", 0.6667, 0.1667, 0.2612], ["H", 0.8333, 0.5, 0.2612], ["H", 0.0, 0.8333, 0.2612], ["H", 1.0, 0.3333, 0.2612], ["O", 0.8304, 0.3406, 0.6946], ["Ga", 0.7015, 0.555, 0.8392], ["Ga", 0.8249, 0.4979, 0.6703], ["O", 0.7648, 0.7258, 0.8596], ["O", 0.2984, 0.4457, 0.8606], ["O", 0.4645, 0.2835, 0.7407], ["O", 0.2943, 0.7998, 0.6946], ["O", 0.2105, 0.7917, 0.8068], ["O", 0.9981, 0.493, 0.648], ["O", 0.6654, 0.8395, 0.9603], ["O", 0.8449, 0.8864, 0.8101], ["O", 0.1823, 0.8355, 0.9587], ["O", 0.3414, 0.183, 0.9605], ["O", 0.8375, 0.828, 0.6954], ["O", 0.3355, 0.6801, 0.9613], ["O", 0.4901, 0.6366, 0.6974], ["In", 0.6914, 0.1886, 0.9328], ["O", 0.1747, 0.0289, 0.9173], ["O", 0.5185, 0.1991, 0.9156], ["Ga", 0.6728, 0.6541, 0.7008], ["In", 0.0105, 0.8519, 0.9392], ["O", 0.8398, 0.6576, 0.6483], ["O", 0.514, 0.9701, 0.7865], ["Ga", 0.4884, 0.3181, 0.699], ["O", 0.5018, 0.6963, 0.9145], ["Ga", 0.3763, 0.3392, 0.8735], ["In", 0.4953, 0.8102, 0.6726], ["O", 0.1313, 0.1112, 0.7523], ["O", 0.8335, 0.1565, 0.959], ["O", 0.0819, 0.5945, 0.7477], ["O", 0.6597, 0.4826, 0.6928], ["Ga", 0.2452, 0.0061, 0.8418], ["O", 0.2617, 0.9204, 0.7488], ["Ga", 0.2337, 0.7494, 0.7324], ["O", 0.7598, 0.4426, 0.7521], ["O", 0.4095, 0.0065, 0.8493], ["Ga", 0.2973, 0.2799, 0.7522], ["Ga", 0.9818, 0.8061, 0.6721], ["O", 0.0721, 0.8862, 0.8614], ["O", 0.4859, 0.1493, 0.6956], ["Ga", 0.8005, 0.3199, 0.7337], ["O", 0.1573, 0.3052, 0.6491], ["O", 0.8612, 0.5506, 0.855], ["O", 0.0661, 0.2642, 0.8071], ["Ga", 0.7837, 0.0959, 0.7627], ["O", 0.183, 0.5313, 0.9155], ["In", 0.445, 0.6049, 0.744], ["O", 0.1773, 0.0208, 0.8055], ["Ga", 0.913, 0.2184, 0.8326], ["O", 0.6931, 0.335, 0.6481], ["In", 0.3112, 0.9849, 0.674], ["O", 0.8579, 0.8758, 0.9139], ["Ga", 0.9265, 0.5792, 0.768], ["O", 0.5132, 0.5026, 0.9595], ["O", 0.4845, 0.9877, 0.6486], ["O", 0.3178, 0.6735, 0.6473], ["O", 0.5095, 0.0018, 0.96], ["Ga", 0.8186, 0.9783, 0.6692], ["O", 0.7085, 0.5533, 0.7995], ["Ga", 0.3269, 0.4684, 0.6738], ["O", 0.0071, 0.5485, 0.9585], ["O", 0.3798, 0.7445, 0.7494], ["Ga", 0.1726, 0.1782, 0.9406], ["O", 0.7836, 0.1131, 0.8025], ["In", 0.3437, 0.511, 0.9362], ["Ga", 0.1877, 0.5052, 0.877], ["O", 0.6858, 0.3568, 0.9598], ["O", 0.0277, 0.1655, 0.9145], ["O", 0.9786, 0.6838, 0.9105], ["In", 0.6772, 0.6885, 0.9308], ["In", 0.4294, 0.8511, 0.8731], ["O", 0.9609, 0.7608, 0.7706], ["Ga", 0.7552, 0.8861, 0.844], ["O", 0.3148, 0.3079, 0.6949], ["O", 0.9278, 0.2744, 0.7491], ["O", 0.5251, 0.6721, 0.7918], ["O", 0.9534, 0.4787, 0.7973], ["Ga", 0.1508, 0.6462, 0.6698], ["O", 0.6802, 0.5113, 0.9153], ["Ga", 0.5265, 0.3558, 0.9349], ["In", 0.055, 0.0561, 0.8809], ["In", 0.0008, 0.3235, 0.6752], ["O", 0.5555, 0.2241, 0.7919], ["O", 0.6757, 0.0028, 0.9146], ["O", 0.6462, 0.6345, 0.7413], ["In", 0.0947, 0.6008, 0.8277], ["O", 0.1836, 0.5005, 0.6894], ["In", 0.7491, 0.7474, 0.7774], ["Ga", 0.5235, 0.8549, 0.9373], ["O", 0.9032, 0.0642, 0.8543], ["Ga", 0.8517, 0.0336, 0.9321], ["O", 0.357, 0.8447, 0.9153], ["O", 0.9883, 0.1291, 0.6935], ["Ga", 0.5898, 0.3903, 0.7768], ["O", 0.5804, 0.8695, 0.8445], ["O", 0.1171, 0.9787, 0.695], ["O", 0.2898, 0.1311, 0.6481], ["Ga", 0.9252, 0.7243, 0.8755], ["O", 0.4072, 0.3666, 0.786], ["O", 0.6649, 0.1337, 0.7402], ["In", 0.3955, 0.7683, 0.7952], ["O", 0.8368, 0.3752, 0.9107], ["O", 0.2461, 0.5571, 0.8055], ["O", 0.8372, 0.1547, 0.6488], ["Ga", 0.9944, 0.0129, 0.7227], ["Ga", 0.1505, 0.1442, 0.6695], ["O", 0.0178, 0.4071, 0.8567], ["O", 0.4637, 0.4945, 0.6485], ["Ga", 0.8486, 0.3869, 0.872], ["In", 0.5953, 0.1031, 0.8215], ["O", 0.9814, 0.9824, 0.648], ["In", 0.6588, 0.1532, 0.6729], ["O", 0.9896, 0.65, 0.6902], ["O", 0.838, 0.6767, 0.9601], ["O", 0.013, 0.0225, 0.9624], ["In", 0.3862, 0.4856, 0.8174], ["O", 0.8559, 0.9749, 0.7537], ["O", 0.6725, 0.9827, 0.6916], ["O", 0.7576, 0.2302, 0.8499], ["O", 0.1985, 0.3368, 0.9609], ["O", 0.6699, 0.8358, 0.6469], ["Ga", 0.1827, 0.6725, 0.9391], ["Ga", 0.1476, 0.8758, 0.7812], ["In", 0.3508, 0.0218, 0.9338], ["In", 0.0178, 0.0667, 0.7931], ["O", 0.253, 0.1637, 0.8598], ["O", 0.3655, 0.3467, 0.9133], ["O", 0.5196, 0.4317, 0.847], ["O", 0.1472, 0.8175, 0.6486], ["In", 0.0964, 0.4248, 0.7726], ["Ga", 0.8436, 0.5209, 0.9349], ["O", 0.2565, 0.421, 0.7477], ["In", 0.4696, 0.0855, 0.7554], ["O", 0.2372, 0.6787, 0.8618]]}, "definitions": "The barrier for holes is the channel's valence edge less the insulator's, and that for electrons is the insulator's conduction edge less the channel's. By our own rule, the glass's valence edge passes over one filled level for every 20 anions, which in oxides usually puts it 0.2 to 0.7 eV under the highest, and with nitrogen can put it further. Its conduction edge passes over up to as many empty levels that are spread over fewer than ten atoms.", "run_times": ["r²SCAN and HSE06 on the channel's crystal (4 atoms): 11 s on 16 vCPUs (Intel Xeon).", "melt, quench and vibrations of the glass with PET-MAD, 6 runs (120 atoms): 1,058 to 2,500 s each on 4 vCPUs (AMD EPYC, Intel Xeon).", "r²SCAN relaxation of the glass in the DFT code, 6 runs (120 atoms): 243 to 666 s each on 16 vCPUs (Intel Xeon).", "levels of the glass in the DFT code, once with HSE06 and twice with dielectric-dependent PBE0, 6 runs (120 atoms): 557 to 1,065 s each on 16 vCPUs (Intel Xeon).", "melt and quench of the insulator on the channel with PET-MAD, 10 runs (302 atoms): 634 to 1,747 s each on 16 vCPUs (AMD EPYC, Intel Xeon).", "r²SCAN relaxation of the stack in the DFT code, 10 runs (392 atoms): 333 to 2,398 s each on 16 vCPUs (Intel Xeon)."]}